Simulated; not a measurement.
{"formula": "Ga2Te5", "space_group": "I4/m", "property": "vacancy", "of": {"defect": "Ga vacancy", "charge": 0}, "method": {"name": "r²SCAN+rVV10 supercell, relaxed in a fixed cell", "program": "dft", "known_error": "In 25 pure metals the vacancy's energy was 0.3 eV from the measured one on average and up to 1.1 eV off, and five vacancies other than O's in compounds with a gap were 0.2 to 1.1 eV too low; no alloy or metallic compound was checked, and of magnetic compounds only two oxides, whose O vacancies were 0.3 and 0.9 eV too high."}, "notes": ["It is in a supercell of 63 atoms that repeats every 11.7 Å.", "In the compound the chemical potential of Ga is at most its element's, and wherever it is lower, the vacancy costs less by as much.", "Only the neutral defect was calculated, though in a crystal with a gap a charged one may cost less.", "The values leave out spin–orbit coupling.", "The remaining notes are on the crystal's structure and ground state.", "Without spin–orbit coupling, a narrow gap in r²SCAN+rVV10 of a compound of Sb, Te, Hg or Tl can be too wide as well as too narrow."], "structure": {"cell": {"a": 8.004, "c": 6.862}, "sites": [["Ga", "4d", 0, 0.5, 0.25], ["Te", "2a", 0, 0, 0], ["Te", "8h", 0.1855, 0.3303, 0]], "relaxed_in": "r²SCAN+rVV10", "starting_structure": "a calculated one from the Materials Project"}, "values": {"formation_energy_with_its_atom_put_in_its_element_eV": 2.87, "the_same_with_no_atom_moved_eV": 3.21, "element_as": "α-Ga (space group Cmce)", "change_of_net_moment_muB": 0.9}, "ground_state": {"method": "r²SCAN+rVV10", "program": "dft", "energy_above_hull_meV_per_atom": 0, "magnetic_order": "none"}, "notes_on_the_results": {"notes": ["Relaxing moves the nearest atoms: 4 Te by between 0.98 Å inwards and 0.09 Å outwards. The only distance that shortens by 0.4 Å or more, to under 3.6 Å, is Te–Te, from 4.03 to 2.82 Å.", "The crystal's gap in r²SCAN+rVV10 is 1.18 eV, and the vacancy leaves 1.0 empty states about 0.2 eV above the valence band. Further empty levels lie down to about 0.1 eV under the conduction band.", "A learned potential (PET-OMat) gave DFT its first guess. It also pushed the atoms around this vacancy to look for other minima, and the lowest that it reached in that way led DFT to the form that counts. Such a search can miss a still lower one. Two further starting structures for DFT had a new bond between two of the vacancy's anions. Those gave no clearly lower form. Also relaxed: the same site from its first guess, 0.19 eV higher (its largest move is Te's 0.12 Å); the same site from a starting structure with bonded anions, 0.25 eV higher (its largest move is Te's 1.14 Å and its shortest new contact is Te–Te at 2.92 Å)."]}, "run_times": {"this_property": ["The learned potential PET-OMat, relaxations of a supercell with a vacancy (62 atoms, 1 defect position): 28 s on 16 vCPUs (Intel Xeon).", "r²SCAN+rVV10 relaxation in a fixed cell, 9 runs (4 k-points): from 67 s (62 atoms, 7 steps) to 1.9 min (62 atoms, 11 steps) on 16 vCPUs (AMD EPYC), summing to 15 min.", "r²SCAN+rVV10 single point, 12 runs (62 atoms, spin-polarised): from 50 s (4 k-points) to 97 s (8 k-points) on 16 vCPUs (AMD EPYC), summing to 13 min.", "r²SCAN+rVV10 single point, 2 runs (7 atoms): 11 s (36 k-points) and 16 s (72 k-points) on 4 vCPUs (AMD EPYC).", "Together these used 7.5 vCPU-hours.", "Its runs, timed or not, include those on the perfect crystal, but not any shared ones behind its element's energy."]}}